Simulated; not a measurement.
{"formula": "AgGaS2", "space_group": "I-42d", "property": "Seebeck coefficient against doping and temperature", "of": {"carriers": "holes"}, "method": {"name": "Boltzmann equation at a constant relaxation time, on r²SCAN's bands with spin–orbit coupling", "program": "The DFT code and BoltzTraP2 26.3.1"}, "notes": ["BoltzTraP2 interpolated the bands from 152 k-points that symmetry leaves distinct, and misses further points near the edges by about 1 meV.", "Each mass is that of one parabolic band with as many holes and the same conductivity or Seebeck coefficient.", "The values without an axis are for grains of all orientations side by side.", "While one sign of carrier conducts, the coefficient depends on how the relaxation time changes with energy, and not on its length. The second set of values has scattering in proportion to the density of states, which in doped crystals missed measurements by more, nearly always falling short, and sometimes had the wrong sign.", "Doping only moves the Fermi level in the static crystal's bands, which is crude at 10²¹ per cm³. Phonon drag and polarons are left out, and whether the crystal can be so doped or so heated isn't calculated.", "The remaining notes are on the crystal's structure and ground state.", "r²SCAN puts Cu's and Ag's filled d levels too high, so such a compound's gap is typically 0.6 to 1.1 eV too narrow, and can close."], "caution": "Some of these results are doubtful; see the notes after them.", "structure": {"cell": {"a": 5.756, "c": 10.391}, "sites": [["Ag", "4a", 0, 0, 0], ["Ga", "4b", 0, 0, 0.5], ["S", "8d", 0.2893, 0.25, 0.125]], "relaxed_in": "r²SCAN", "starting_structure": "a measured one from the Crystallography Open Database"}, "values": {"net_doping_per_cm3": [1e+18, 1e+19, 1e+20, 1e+21], "seebeck_coefficient_microvolt_per_K": {"300 K": [557, 364, 206, 101], "600 K": [716, 519, 327, 158], "900 K": [775, 577, 380, 192]}, "seebeck_coefficient_with_scattering_by_density_of_states_microvolt_per_K": {"300 K": [428, 235, 77, 22], "600 K": [578, 381, 194, 70], "900 K": [658, 470, 276, 117]}, "seebeck_coefficient_by_axis_microvolt_per_K": {"a": {"300 K": [593, 399, 229, 106], "600 K": [733, 535, 341, 165], "900 K": [785, 587, 390, 198]}, "c": {"300 K": [515, 323, 171, 89], "600 K": [684, 487, 298, 142], "900 K": [752, 555, 359, 176]}}, "conductivity_over_relaxation_time_1e18_per_ohm_m_s": {"300 K": [0.027, 0.27, 2.4, 18], "600 K": [0.018, 0.18, 1.8, 15], "900 K": [0.014, 0.14, 1.4, 13]}, "conductivity_over_relaxation_time_by_axis_1e18_per_ohm_m_s": {"a": {"300 K": [0.022, 0.22, 2.2, 19], "600 K": [0.018, 0.18, 1.8, 16], "900 K": [0.015, 0.15, 1.5, 14]}, "c": {"300 K": [0.038, 0.36, 2.8, 16], "600 K": [0.019, 0.19, 1.8, 13], "900 K": [0.013, 0.13, 1.3, 10]}}, "undoped_seebeck_coefficient_microvolt_per_K": {"900 K": -690}, "undoped_seebeck_coefficient_with_scattering_by_density_of_states_microvolt_per_K": {"900 K": -846}, "undoped_seebeck_coefficient_by_axis_microvolt_per_K": {"a": {"900 K": -675}, "c": {"900 K": -718}}, "undoped_conductivity_over_relaxation_time_1e18_per_ohm_m_s": {"900 K": 0.00049}, "undoped_conductivity_over_relaxation_time_by_axis_1e18_per_ohm_m_s": {"a": {"900 K": 0.00048}, "c": {"900 K": 0.00051}}, "undoped_carriers_of_each_sign_per_cm3": {"900 K": 3500000000000000.0}, "fermi_level_below_the_valence_band_top_eV": {"300 K": [-0.09, -0.03, 0.04, 0.14], "600 K": [-0.28, -0.16, -0.03, 0.11], "900 K": [-0.49, -0.31, -0.13, 0.07]}, "conductivity_mass_in_electron_masses": {"300 K": [1.0, 1.1, 1.2, 1.6], "600 K": [1.5, 1.5, 1.6, 1.9], "900 K": [2.0, 2.0, 2.0, 2.2]}, "seebeck_mass_in_electron_masses": {"300 K": [1.6, 1.7, 2.2, 3.6], "600 K": [2.8, 2.8, 2.9, 3.3], "900 K": [3.0, 3.0, 3.0, 3.0]}, "highest_power_factor_over_relaxation_time_1e10_W_per_m_K2_s": {"300 K": 18, "600 K": 38, "900 K": 47}, "doping_at_that_power_factor_per_cm3": {"300 K": 1e+21, "600 K": 1e+21, "900 K": 1e+21}, "seebeck_coefficient_at_that_power_factor_microvolt_per_K": {"300 K": 101, "600 K": 158, "900 K": 192}, "gap_of_these_bands_eV": 1.56}, "ground_state": {"method": "r²SCAN", "program": "dft", "energy_above_hull_meV_per_atom": 0, "magnetic_order": "none"}, "notes_on_the_results": {"notes": ["The bands have a gap of 1.56 eV, against a gap of 1.57 eV without spin–orbit coupling.", "Within 0.3 eV of their top, the valence bands have maxima at Γ (one valley), at a point near k = (0.57, 0, 0.01) (4 valleys, with one spin, 0.20 eV lower), at Γ (one valley, 0.27 eV lower) and at Γ (one valley, 0.30 eV lower). Here k is in the reciprocal axes of the conventional cell. Valleys with a barrier of under 15 meV between them count as one. Where the coupling parts the spins, a valley that is named for a point may lie beside it.", "The undoped values hang on the gap, and the coefficient above all on the assumption that electrons and holes have the same relaxation time. At 900 K they hold only for a perfect crystal, since a real one's defects can outnumber so few carriers. At 900 K the coefficient can be tens of μV/K off, since the sums count no state over 18 kT from the Fermi level. At 300 and 600 K the gap is too wide for the sums to give them.", "The highest power factor is sought among the dopings of 10¹⁷ to 10²¹ per cm³ that give the coefficient the carriers' own sign, and leave the Fermi level within 0.5 eV of the gap. At 300, 600 and 900 K it is still rising at one of those limits."], "on_the_method": {"known_error": "In our only tests with gaps over 1 eV in r²SCAN, on three oxides and TiCoSb, whose gaps reach 2.2 eV, it fell short of all 14 measured coefficients, typically by a third."}}, "run_times": {"this_property": ["r²SCAN+SOC single point with band energies, 3 runs (8 atoms, 75 k-points): from 12 s (bands at 30 k-points) to 21 s (bands at 61 k-points) on 16 vCPUs (AMD EPYC), summing to 49 s.", "r²SCAN+SOC single point with band energies (8 atoms, 75 k-points, bands at 3 k-points): 14 s on 4 vCPUs (AMD EPYC).", "BoltzTraP2, band interpolation and Boltzmann transport (8 atoms, 10 bands, 152 irreducible k-points): 10 s on 4 vCPUs (AMD EPYC).", "BoltzTraP2, band interpolation and search for valleys (8 atoms, 10 bands, 152 irreducible k-points): 12 s on 4 vCPUs (AMD EPYC).", "Together these used 15 vCPU-minutes."]}}